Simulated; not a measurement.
{"formula": "K3IBr2", "space_group": "P-3m1", "property": "relaxed structure and formation energy", "method": {"name": "r²SCAN+rVV10", "program": "dft"}, "notes": ["A learned potential took the relaxation's first steps, and DFT finished it. No distortion of lower symmetry was looked for, except any that an order of spins or orbitals brings, so the crystal may be unstable against one.", "The values with spin–orbit coupling rest on a further run, with no atom moved. All the others leave it out.", "The hull is built from a list of measured and predicted phases of these elements, in the same method. Most of those were relaxed by a learned potential and then loosely by DFT, which in a few left the potential's cell as it was.", "A label such as K1 counts that element's sites, in the structure's order.", "The formation energy is relative to bcc K, solid I₂ and solid Br₂.", "Our list of phases has no other structure of this formula, so none was compared.", "The gap of a halide in r²SCAN+rVV10 is typically 25 to 35% too narrow, by our tests.", "With spin–orbit coupling a gap in r²SCAN+rVV10 is usually too narrow, so it needn't be nearer the real one than the gap without."], "values": {"formation_energy_eV_per_atom": -1.879, "energy_above_hull_meV_per_atom": 5, "cohesive_energy_eV_per_atom": 3.08, "band_gap_eV": 4.33, "gap_is_direct": true, "least_direct_gap_eV": 4.33, "density_g_per_cm3": 2.98, "volume_Å3_per_atom": 37.5, "magnetic_order": "none", "formation_energy_with_spin_orbit_eV_per_atom": -1.872, "band_gap_with_spin_orbit_eV": 4.02, "least_direct_gap_with_spin_orbit_eV": 4.02, "dimensions_of_bonding": 3, "is_polar": false, "nearest_neighbours_Å": {"K–Br": 3.29, "K–I": 3.46}, "neighbours": {"K1": "6 Br at 3.29 Å [KBr₆ octahedron]", "K2": "3 Br at 3.29 Å and 3 I at 3.46 Å [KBr₃I₃ octahedron]", "I": "6 K at 3.46 Å", "Br": "6 K at 3.29 Å"}, "lowest_mixture_of_other_formulas": [{"formula": "KBr", "space_group": "Fm-3m", "share_of_atoms": 0.667, "formation_energy_eV_per_atom": -1.979, "structure_is_from": "the Materials Project"}, {"formula": "KI", "space_group": "Fm-3m", "share_of_atoms": 0.333, "formation_energy_eV_per_atom": -1.693, "structure_is_from": "the Materials Project"}], "energy_above_that_mixture_meV_per_atom": 5}, "structure": {"cell": {"a": 4.732, "c": 11.6}, "sites": [["K", "1a", 0, 0, 0], ["K", "2d", "1/3", "2/3", 0.3168], ["I", "1b", 0, 0, 0.5], ["Br", "2d", "1/3", "2/3", 0.8417]], "relaxed_in": "r²SCAN+rVV10", "before_relaxation": {"source": "a calculated one from the Open Quantum Materials Database", "space_group": "P-3m1", "cell": {"a": 4.833, "c": 11.89}, "sites": [["K", "1a", 0, 0, 0], ["K", "2d", "1/3", "2/3", 0.3164], ["I", "1b", 0, 0, 0.5], ["Br", "2d", "1/3", "2/3", 0.842]]}}, "notes_on_the_results": {"notes": ["The relaxed crystal is itself among the listed phases, one from OQMD.", "No moments survive from a start with parallel spins.", "The band gap is direct, at Γ."], "on_the_method": {"known_error": "On compounds with a large volume per atom in our tests, it missed measured formation enthalpies by 0.06 eV per atom and volumes by 1.7% on average. Its competing phases and elements may have used any of our builds. Put on one zero, their energies agreed within 0.13 meV per atom in nine of ten, but about one magnetic run in fifty ended in another state."}}, "run_times": {"relaxation_and_ground_state": ["The learned potential PET-MAD, first guess at the structure, which DFT may not use (6 atoms): 14 s on 4 vCPUs (AMD EPYC).", "r²SCAN+rVV10 single point, 2 runs (6 atoms): 7 s (36 k-points) and 9 s (50 k-points, spin-polarised) on 4 vCPUs (Intel Xeon).", "r²SCAN+rVV10 relaxation (6 atoms, 50 k-points, 5 steps): 11 s on 4 vCPUs (Intel Xeon).", "r²SCAN+rVV10 relaxation (6 atoms, 243 k-points, 2 steps): 3 s on 16 vCPUs (AMD EPYC).", "r²SCAN+rVV10 single point with band energies, 2 runs (6 atoms, 50 k-points): 7 s (bands at 3 k-points) and 12 s (bands at 51 k-points) on 4 vCPUs (Intel Xeon).", "r²SCAN+rVV10+SOC single point with band energies (6 atoms, 36 k-points, bands at 7 k-points): 18 s on 4 vCPUs (Intel Xeon).", "r²SCAN+rVV10+SOC single point with band energies (6 atoms, 36 k-points, with a search for the band edges over many further k-points): 4 s on 16 vCPUs (AMD EPYC).", "Together these used 7.1 vCPU-minutes."]}}